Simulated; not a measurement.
{"property": "capture of carriers at a defect's level", "host": "β-Si₃N₄", "formula": "Si3N4", "space_group": "P6_3/m", "defect": "Mn on a site of Si", "symbol": "Mn_Si", "level": "(0/-1)", "series": ["Capture at the levels of Mn_Si in β-Si₃N₄", "Capture at the (0/-1) level of Mn_Si in β-Si₃N₄, alone and with a neighbouring defect", "Capture at the (0/-1) level of defects on a site of Si in β-Si₃N₄", "Capture at the (0/-1) level of Mn on a cation's site, in several hosts"], "method": "Every value is calculated by DFT, and not measured, in our plane-wave PAW DFT code. Each is under its method's name: the screened hybrid HSE06; DD-r²SCAN, which is r²SCAN with a share of 1/ε∞ = 0.248 of unscreened exact exchange; the middle-range hybrid HISS; or plain r²SCAN, whose gap is too narrow. The cell has 168 sites, on r²SCAN's lattice, with one mean-value k-point and smooth cutoffs centred on 480 eV (HSE06 and HISS) and 510 eV (DD-r²SCAN and r²SCAN). Each charge's start came from a search of many sites, shapes and spins in r²SCAN and HSE06. HSE06 relaxed those starts. To find two states that a downhill path joins, one charge's structure is then given the other charge and relaxed. Each method relaxed both states at those spins, and followed each along the line through the minima, with closed shells kept unpolarised. Lower electronic states were searched for at both minima's structures, and not at the other points. The points take a looser SCF tolerance than the default, which moved a test's energy by under 0.2 meV. Where the carrier leaves its orbital on the defect, the difference of the two curves is extended as a straight line. Levels have Kumagai and Oba's correction (Phys. Rev. B 89, 195205), and count from that method's own band edges. The ions beyond the cell are added, as a second vibration that a point charge displaces, to the relaxation energies, Huang–Rhys factors, light, barriers and cross-sections. Cross-sections follow Alkauskas, Yan and Van de Walle (Phys. Rev. B 90, 075202), on each method's anharmonic curves. All take HSE06's electron–phonon coupling with the bands within 26 meV of the edge, uncorrected for the cell's charge, and a point charge's Sommerfeld factor at HSE06's harmonic mean mass. That analysis is by our own code. There is no spin–orbit coupling, dispersion term, vibrational entropy or narrowing of the gap by vibrations.", "lab_check": {"result": "This kind missed most of the marks that were set before it was compared with measurements. Only its levels passed. The figures are HSE06's, mostly for Si, Ge and GaN, and no gate oxide or silicon nitride was checked.", "levels": "Passed in HSE06 and DD-r²SCAN, and missed in the other two. 55 of 57 were found, and missed by 0.13 eV on average (10% of the gap), and by up to 0.67. DD-r²SCAN's missed by 0.13, HISS's by 0.18 and r²SCAN's by 0.28. Differences within a host missed by 0.14 eV, which is 90% of their mean size, though those over 0.2 eV had the right sign in 93% of pairs. The only three in oxides (Ga₂O₃ and ZnO) were all about 0.4 eV too shallow (34 to 71% of their depth). HSE06's gaps of GaN and AlN are 8% too narrow, and the other hybrids' 5 to 16% too wide. Oxides' gaps may be further off.", "relaxation_energies": "Missed. 20 were too large by 0.17 eV on average (53% of the measured mean), as an offset and not a factor, and the other hybrids' were larger still. In GaN about 0.07 eV of that comes from how the measured ones are defined. Changes within a host were good to 28%, and those over 0.1 eV had the right sign in 96% of pairs. Ten phonon energies were 37% too low, largely as they leave out the ions beyond the cell.", "light": "Missed. All 16 energies were too low, by 0.45 eV on average (17%; DD-r²SCAN's missed by 12% and HISS's by 11%) and by up to 1.3 in ZnO, though changes over 0.2 eV within a host all had the right sign. Ten widths in GaN were within 11% on average, but their order was unreliable.", "cross_sections": "Missed badly. 30 of 44 got a value. The 16 that release under three times their relaxation energy were off by a median factor of 10, and by up to 10⁵. The other 14 were off by a median factor of about 6,000, and by up to 10¹⁰ or more, nearly all too low, as were all 7 at attractive centres.", "barriers": "Missed. The cross-sections' own had a value for only 11, which missed by 0.02 eV on average, or as much as their size. Of the 16 classical barriers on the curves, 8 were under 0.1 eV, and the rest were 0.12 to 2.3 eV. So a high barrier or a small cross-section here doesn't show that the real capture is slow."}, "known_error": "A random sample, of 69 levels of 25 defects, was repeated in HSE06 in a cell about twice as large, at one k-point. In gaps over 2 eV the levels moved by 0.3% of the gap on average, the relaxation energies by 1.5% of their mean and the barriers by 5% of theirs. In narrower gaps those were 1.3%, 7% and 27%, the last mostly in a few cases. Cross-sections typically moved under twofold, but at worst by over 10⁵ (in Ge). By the later, fuller set of those repeats, about one in nine distances between the minima, and one in seven Huang–Rhys factors, moved by 10% or more. Searching 26 crossings in all coordinates changed their barriers by about 20% of their mean, and lowered 5 by over 0.1 eV. In a small cell, VASP's HSE06 repeated 172 sums of the two relaxation energies to 0.3% of their mean in the wider gaps, and to 0.5% in the narrower. In one more it ended in another electronic state, and was 55% higher. A barrier that rests on an extended curve is rough. Searching 47 defects again, with three times the random moves, found a state that was over 0.1 eV lower at 5 of their 154 stable charges (3%), all in oxides.", "definitions": "Q is the mass-weighted distance along the straight line from the higher charge's minimum (x = 0) to the lower's (x = 1). A charge's relaxation energy is its energy at the other's structure above its own minimum. Its phonon energy is from the cell's curvature along Q about that minimum, and its Huang–Rhys factor counts the phonons in its relaxation. A barrier on the curves is the least classical energy at which the two states meet, with the carrier at its band's edge. Tunnelling or a crossing off the line can make a real activation energy far lower, and a repulsive centre's field adds to it. Marcus's is (released − λ)²/4λ, for the mean relaxation energy λ, where the two are within twofold. A capture is inverted if it releases more than the final charge's relaxation energy. Light's energies are vertical ones, between the level and that band's edge. They're given where they lie in the gap and both charges keep the carrier on the defect, and don't show that it glows. A width is at half height, for a Gaussian. It takes one vibration along the line for all those in the cell, and so is narrower than they would give wherever soft and stiff ones both take part. A cross-section is for direct capture by many phonons alone, into one final structure, and is the coefficient over √(3kT/m), with the density-of-states mass. It leaves out capture through excited or hydrogen-like states, other vibrations, Auger capture and light, so a real one can be far larger. The carrier is taken to be in its band, though many oxides trap holes by themselves. A host's atom between the sites, with an empty site beside it, has sometimes just swung aside by about 1 Å, with its bonds whole. A small v is a vacancy.", "band_gap_eV": {"HSE06": 5.77, "DD-r²SCAN": 6.95, "HISS": 6.62, "r²SCAN": 4.99}, "level_above_valence_band_eV": {"HSE06": 1.5, "DD-r²SCAN": 1.78, "HISS": 1.6, "r²SCAN": 1.38}, "distance_between_the_minima_u½Å": {"HSE06": 1.2, "DD-r²SCAN": 1.19, "HISS": 1.18, "r²SCAN": 1.16}, "longest_move_of_an_atom_Å": {"HSE06": 0.12, "DD-r²SCAN": 0.12, "HISS": 0.12, "r²SCAN": 0.12}, "part_of_each_relaxation_energy_from_ions_beyond_the_cell_eV": 0.21, "states": [{"charge": 0, "net_spin_μB": 3, "structure_in_HSE06": "One Mn lies on a 4-fold site of Si, with 4 N at 1.80 to 1.84 Å.", "relaxation_energy_eV": {"HSE06": 0.78, "DD-r²SCAN": 0.8, "HISS": 0.85, "r²SCAN": 0.71}, "phonon_energy_meV": {"HSE06": 60, "DD-r²SCAN": 62, "HISS": 64, "r²SCAN": 58}, "Huang_Rhys_factor": {"HSE06": 11.0, "DD-r²SCAN": 11.0, "HISS": 12.0, "r²SCAN": 10.0}}, {"charge": -1, "net_spin_μB": 4, "structure_in_HSE06": "One Mn lies on a 4-fold site of Si, with 4 N at 1.84 to 1.93 Å.", "relaxation_energy_eV": {"HSE06": 0.85, "DD-r²SCAN": 0.9, "HISS": 0.93, "r²SCAN": 0.77}, "phonon_energy_meV": {"HSE06": 60, "DD-r²SCAN": 63, "HISS": 65, "r²SCAN": 59}, "Huang_Rhys_factor": {"HSE06": 12.0, "DD-r²SCAN": 13.0, "HISS": 13.0, "r²SCAN": 11.0}}], "electron_capture": {"reaction": "Mn_Si(0) + e⁻ → Mn_Si(-1)", "centre": "neutral", "energy_released_eV": {"HSE06": 4.27, "DD-r²SCAN": 5.18, "HISS": 5.03, "r²SCAN": 3.61}, "barrier_rests_on_an_extended_curve_in": "HSE06, DD-r²SCAN, HISS and r²SCAN", "barrier_on_the_curves_eV": {"HSE06": "over 2.5", "DD-r²SCAN": "over 2.5", "HISS": "over 2.5", "r²SCAN": "over 2.5"}, "Marcus's_barrier_eV": {"HSE06": "over 2.5", "DD-r²SCAN": "over 2.5", "HISS": "over 2.5", "r²SCAN": "over 2.5"}, "emitted_light_eV": {"HSE06": 3.41, "DD-r²SCAN": 4.28, "HISS": 4.09, "r²SCAN": 2.84}, "its_width_at_0_K_eV": {"HSE06": 0.62, "DD-r²SCAN": 0.64, "HISS": 0.66, "r²SCAN": 0.58}, "absorbed_light_that_frees_the_carrier_eV": {"HSE06": 5.05, "DD-r²SCAN": 5.98, "HISS": 5.87, "r²SCAN": 4.32}, "doubts_on_the_cross_section": "In HSE06 the capture releases over three times its relaxation energy, where one vibration gives far too little, and other routes usually take over.", "direct_multiphonon_cross_section_at_300_K_cm²": {"HSE06": "under 1e-24", "DD-r²SCAN": "under 1e-24", "HISS": "under 1e-24", "r²SCAN": "under 1e-24"}, "in_HSE06": {"coupling_eV_per_u½Å": 0.0098, "coupling_taken_at": "Mn_Si(-1)", "Sommerfeld_factor_at_300_K": 1.0}}, "hole_capture": {"reaction": "Mn_Si(-1) + h⁺ → Mn_Si(0)", "centre": "attractive", "energy_released_eV": {"HSE06": 1.5, "DD-r²SCAN": 1.78, "HISS": 1.6, "r²SCAN": 1.38}, "barrier_rests_on_an_extended_curve_in": "HSE06, DD-r²SCAN and r²SCAN", "Marcus's_barrier_eV": {"HSE06": 0.14, "DD-r²SCAN": 0.25, "HISS": 0.14, "r²SCAN": 0.14}, "emitted_light_eV": {"HSE06": 0.72, "DD-r²SCAN": 0.97, "HISS": 0.75, "r²SCAN": 0.67}, "its_width_at_0_K_eV": {"HSE06": 0.56, "DD-r²SCAN": 0.56, "HISS": 0.58}, "absorbed_light_that_frees_the_carrier_eV": {"HSE06": 2.35, "DD-r²SCAN": 2.67, "HISS": 2.53, "r²SCAN": 2.15}, "doubts_on_the_cross_section": "An attractive centre often captures much faster through its hydrogen-like states.", "direct_multiphonon_cross_section_at_300_K_cm²": {"HSE06": 8.2e-15, "DD-r²SCAN": 1e-15, "HISS": 6.2e-15, "r²SCAN": 9.9e-15}, "its_range_among_the_hybrids_in_decades": 0.9, "in_HSE06": {"coupling_eV_per_u½Å": 0.048, "coupling_taken_at": "Mn_Si(0)", "Sommerfeld_factor_at_300_K": 21.0, "coefficient_at_300_K_cm³_per_s": 9.5e-08, "cross_section_cm²": {"150 K": 1.3e-14, "450 K": 7.7e-15}, "its_activation_energy_near_300_K_eV": -0.01}}, "agreement_between_methods": {"the_level_lies": {"in the gap's lower half": "HSE06, DD-r²SCAN, HISS and r²SCAN"}, "the_lower_barrier_on_the_curves_is": {"the hole's": "HSE06, DD-r²SCAN, HISS and r²SCAN"}, "the_electron's_capture_is": {"inverted": "HSE06, DD-r²SCAN, HISS and r²SCAN"}, "the_hole's_capture_is": {"inverted": "HSE06, DD-r²SCAN, HISS and r²SCAN"}, "range_of_λ_among_the_hybrids_as_percent_of_its_mean": 9}, "atoms_in_HSE06": {"orbital_that_takes_the_carrier": "By Löwdin's projections at x = 0.5 and one k-point, which can make like atoms differ, it has 50% on Mn1 (mostly d), 18% on N1 (mostly p), 9% on N4 (mostly p) and 9% on N3 (mostly p), and 1% on the half of the atoms that is furthest from the defect.", "bonds_and_near_distances_that_change_most_Å_from_0_to_-1": ["N1–Mn1 1.798 → 1.887", "N4–Mn1 1.845 → 1.932", "N3–Mn1 1.845 → 1.931", "Si3–N1 1.747 → 1.691", "Si2–N1 1.747 → 1.691", "N4–Si1 1.720 → 1.673"], "columns": "atom | place at x = 0, in Å from the defect's middle | move to x = 1, in Å | moments at x = 0 and 1, in μB | Bader charges likewise", "nearest_atoms": ["Mn1 | 0.00 0.00 0.00 | -0.03 -0.05 0.00 | 2.69 3.51 | 1.74 1.63", "N1 | -1.66 0.70 0.00 | -0.12 -0.03 0.00 | 0.00 0.06 | -1.98 -2.18", "N2 | -0.27 -1.80 0.00 | -0.03 -0.07 0.00 | 0.02 0.01 | -1.99 -2.10", "N3 | 0.78 0.47 1.60 | 0.08 0.01 0.03 | 0.07 0.08 | -2.10 -2.24", "N4 | 0.78 0.47 -1.60 | 0.08 0.01 -0.03 | 0.07 0.08 | -2.10 -2.24", "Si1 | 2.16 1.49 -1.48 | 0.03 0.00 0.00 | 0.01 0.02 | 3.19 3.19", "Si2 | -2.48 1.12 1.48 | -0.03 -0.01 -0.02 | 0.01 0.02 | 3.19 3.19", "Si3 | -2.48 1.12 -1.48 | -0.03 -0.01 0.02 | 0.01 0.02 | 3.19 3.19"]}, "curves_in_HSE06": {"columns": "x | Q in u½Å | the cell's energy in eV above its own minimum, of Mn_Si(0) | of Mn_Si(-1). Brackets mark a point that the curve leaves out, as one charge's electrons are changing their state there or before it, and a dash one that wasn't obtained.", "points": ["-1.96 | -2.36 | 2.610 | –", "-1.46 | -1.75 | 1.409 | –", "-0.97 | -1.17 | 0.610 | (2.471)", "-0.48 | -0.58 | 0.147 | 1.435", "0.00 | 0.00 | 0.000 | 0.646", "0.25 | 0.30 | 0.038 | 0.361", "0.50 | 0.60 | 0.149 | 0.159", "0.75 | 0.90 | 0.330 | 0.040", "1.00 | 1.20 | 0.575 | 0.000", "1.47 | 1.77 | (1.150) | 0.136", "1.99 | 2.39 | – | 0.593", "2.53 | 3.04 | – | 1.392", "3.10 | 3.74 | – | 2.589"]}, "host_crystal": {"primitive_cell_Å": ["0.0000 0.0000 -2.9061", "3.8027 -6.5865 0.0000", "-7.6055 0.0000 0.0000"], "supercell_matrix": [[0, 2, 1], [0, 1, -1], [-4, -1, 0]], "nearest_image_Å": 13.2, "means_over_directions_in_r²SCAN": {"optical_permittivity": 4.02, "static_permittivity": 7.75, "mean_longitudinal_optical_phonon_meV": 130}, "masses_of_one_band_and_valley_in_HSE06": {"electron": {"density_of_states": 0.71, "harmonic_mean": 0.47}, "hole": {"density_of_states": 1.0, "harmonic_mean": 0.96}}}, "run_times": ["HSE06 relaxation and search for lower electronic states in our DFT code, 3 runs (168 atoms): 27 to 31 s each on one H100.", "HSE06 in our DFT code: both charges' relaxations, the points of both curves, and the searches for lower electronic states (168 atoms): 190 s on one H100.", "HSE06 relaxation of the perfect supercell, and band edges in the primitive cell, in our DFT code (168 atoms): 27 s on one H200.", "HSE06 electron–phonon couplings with the band edges in our DFT code (168 atoms): 130 s on one H100.", "DD-r²SCAN in our DFT code: both charges' relaxations, the points of both curves, and the searches for lower electronic states (168 atoms): 261 s on one H100.", "DD-r²SCAN relaxation of the perfect supercell, and band edges in the primitive cell, in our DFT code (168 atoms): 17 s on one H200.", "HISS in our DFT code: both charges' relaxations, the points of both curves, and the searches for lower electronic states (168 atoms): 230 s on one H100.", "HISS relaxation of the perfect supercell, and band edges in the primitive cell, in our DFT code (168 atoms): 37 s on one H200.", "r²SCAN in our DFT code: both charges' relaxations, the points of both curves, and the searches for lower electronic states (168 atoms): 740 s on 32 vCPUs (AMD EPYC 9755).", "r²SCAN relaxation of the perfect supercell, and band edges in the primitive cell, in our DFT code (168 atoms): 12 s on 32 vCPUs (AMD EPYC)."]}